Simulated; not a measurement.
{"formula": "Rb3Hg2ZnF9", "space_group": "P-3m1", "property": "Bader charges", "method": {"name": "r²SCAN, with Bader's analysis of the density", "program": "our DFT code", "known_error": "In our tests on over 100 crystals, our DFT code's and VASP's mean charges of an element differed by 0.01 e in the median, and by about 0.3 e at most, in perchlorates, where our DFT code's match a calculation with all the electrons."}, "notes": ["A Bader charge is not an oxidation state: in a salt it's usually smaller, and in an alloy it also counts how the atoms share the space.", "Our own script averages the atoms' charges, and gives any maximum of the density on a bond between two like atoms of a non-metal or metalloid to those atoms.", "The values leave out spin–orbit coupling.", "The remaining notes are on the crystal's structure and ground state.", "The gap of a halide in r²SCAN is typically 25 to 35% too narrow, by our tests."], "structure": {"cell": {"a": 6.191, "c": 7.609}, "sites": [["Rb", "1a", 0, 0, 0], ["Rb", "2d", "1/3", "2/3", 0.3301], ["Hg", "2d", "1/3", "2/3", 0.8154], ["Zn", "1b", 0, 0, 0.5], ["F", "3e", 0.5, 0, 0], ["F", "6i", 0.1546, 0.8454, 0.6523]], "relaxed_in": "r²SCAN", "starting_structure": "a calculated one from the Alexandria database"}, "values": {"mean_charges_e": {"Rb": 0.91, "Hg": 1.31, "Zn": 1.53, "F": -0.77}, "mean_basin_volumes_Å3": {"Rb": 25.2, "Hg": 17.3, "Zn": 8.4, "F": 14.9}}, "ground_state": {"method": "r²SCAN", "program": "our DFT code", "energy_above_hull_meV_per_atom": 5, "magnetic_order": "none"}, "run_times": {"this_property": ["Our DFT code, r²SCAN single point with Bader charges (15 atoms, 144 k-points): 29 s on 4 vCPUs (Intel Xeon)."]}}